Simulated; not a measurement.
{"film": "PtSi", "face": "PtSi(011)", "precursor": "Pt(CH3)2(CO)2", "co_reactants": ["SiH3Cl"], "about": "A calculated cycle of thermal atomic layer deposition (ALD), in growth on one face of the film itself, so it says nothing of nucleation on another material. Its values are calculated, and use a measurement only where they say so. The precursor and the process may never have been tried, and volatility wasn't calculated. * marks an adsorbed species, (g) a gas and (s) a solid. Formulas show which atoms are joined, and no multiple bonds.", "caveat": "In rev-vdW-DF2's tests of this slab with Cl, CO and an adatom, a finer k-mesh than the energies' moved an energy of adsorption by up to 0.02 eV (1.4%), and more held layers by 0.11 eV (9.7%), where the percentages are of those energies' mean size.", "series": ["Thermal ALD on PtSi(011) with SiH3Cl, in which the metal's precursor changes", "Thermal ALD on PtSi(011) from Pt(CH3)2(CO)2, in which the co-reactant changes", "Thermal ALD from Pt(CH3)2(CO)2 and SiH3Cl, in which the film or its face changes"], "conditions": "Pt(CH3)2(CO)2 at 10 Pa for 2 s, then SiH3Cl at 100 Pa for 10 s, each followed by 5 s in vacuum.", "method": {"slab": "The slab was cut from the crystal at rev-vdW-DF2's lattice (a = 5.657, b = 3.626, c = 5.967 Å), and is 8.2 Å thick, with its lowest 50% of atoms held and Si outermost. In rev-vdW-DF2 it had the lowest surface energy of 37 endings of 9 low-index faces that aren't polar, each in its smallest cell, at chemical potentials midway between those of the film's equilibria with its two neighbouring solids.", "dft": "Plane-wave PAW DFT in our DFT code. Each adsorbed fragment and each step was calculated alone on a slab about 11 to 14 Å wide. Learned potentials proposed poses and paths, and rev-vdW-DF2 gave the structures and the adsorbates' harmonic vibrations. r²SCAN+rVV10, optB88-vdW and RPBE are single points on those. optB88-vdW is close kin to rev-vdW-DF2, so their agreement shows little. RPBE has no dispersion, and can leave a molecule unbound on those structures, which acts as a false barrier to its landing, so its kinetics means little for bulky precursors.", "network": "The steps were listed by rule: the loss of each ligand, the scissions of small fragments, chosen transfers of H and of ligands, and the ways to volatile products. A step outside that list may be faster. A metal complex or silane that any of our cycles doses is taken only in the pose in which it lands, even where a step makes it on the face. Some have a form that is lower by 0.2 to about 2 eV, so such a step can be far too slow. No step here joins C* to C2*, which can matter. ", "rates": "Harmonic transition-state theory, on the adsorbates' own modes less a saddle's lowest, with those under 50 cm⁻¹ raised to that, and ideal gases with their full entropy. There's no tunnelling, and equivalent paths count once. Diffusion and a molecule's landing in its adsorbed state are assumed to have no barrier. An atom joins or leaves a solid, with no barrier, as a bare adatom. On a flat face a lone one usually lies well above the solid, so the last ligand may leave more easily at a real step or island. A metal atom can also do so with one of the face's O, as at a kink, and in a further run with one halogen. Either can give etching, which may or may not be real. Where DFT's layers of a compound film's own elements, or of Al or Zn, gather into islands, atoms also pass straight between those and the solids, which can speed etching as well as growth, though a step's values are a lone adatom's. Other atoms first have to leave theirs.", "simulation": "Our own mean-field rate equations, with 15 sites a nm² and nothing fitted to measurements, ran from the clean face for up to 100 cycles. Residues can go on building up for thousands, so even a growth that isn't marked as still changing may later fall, or stop. By-products never return, one with a metal, Si or B but no C or H leaves no faster than its vapour pressure in that functional allows (where it isn't also a reactant, and the calculated solids and 100 Pa of O2 can make it up; RPBE's is often many powers of ten above the others', and can give false etching), and the face keeps its structure. In a cycle, residues stay on top and block the face, and a solid that their chemical potentials favour is only noted. The precursor was also run by itself, on the steps that all its cycles on this face share, and once more with its metal's carbides, nitrides, oxides and phosphides free to grow and one atomic layer of the film within reach. Any carbon of its own can also become graphite, with no barrier, in a third such run, and in no other. In those three its own O, and its N except on a nitride, are crowded as its other fragments are. No other solid has a surface of its own, so the model can miss the growth of an oxide that ends a real window. The cycles ended sooner only where they repeated exactly, or were very slow to integrate. Any others are marked as still changing if their deposit varied by over 5% plus 0.005 atoms a nm² in the last 30, unless they swing. A swing's mean can depend on the time steps. The metal and each calculated compound of the film's two elements can grow, with no barrier to nucleation or to mixing, though a bare metal atom reaches a compound only through its pure solid, and one atomic layer of the earlier film can react in each cycle, or in the whole of a reactant's run by itself. Many windows rest on that depth. Pt2Si3 is left out, as it's unstable to PtSi and Si at 300 °C in all four functionals. Si or B that nothing takes up stays adsorbed, so its dose limits itself by assumption. Bare foreign adatoms that are under 1e-20 a site name no solid, unless the face also holds islands of them, or bare carbon chains. A gas whose solids weren't calculated is assumed to have another halide's vapour pressure: PtCl2 takes PtI2's. In rev-vdW-DF2 at 300 °C, 37 pairs of one metal's like chlorides, bromides and iodides, of which at least one was under 100 Pa, differed by a mean 0.8 powers of ten (6% of the free energy of vaporisation), and Mo's and Rh's fluorides by up to 4.", "crowding": "A fragment's binding weakens as in DFT's layers of it, or of one with the same two or more atoms other than H, and steeply beyond the densest, which a small cell can make too sharp for a large ligand. Any other, and NH3, is raised by the layer's spreading pressure times its van der Waals footprint, and if it's volatile by at most its binding. Any attraction in DFT's layers is left out, unless single atoms gather into islands. A gas with a calculated vapour pressure counts as volatile above 1e-4 Pa, a sharp switch that can itself start or stop the growth. Only this cycle's own layers lend their curves, so another cycle on this face may crowd the same fragment differently. A molecule that may lie on top of the layer takes almost no room, so one that evaporates slowly can pile up past a layer. A metal complex's saddle is raised as its reactants are, and any other by the mean of its two sides. There are no hydrogen bonds between unlike species, so NH3 and H2O are hindered too much. In 5678 of our rev-vdW-DF2 calculations of a fragment or a saddle in a layer of another, made after this rule was chosen, the mean rise was 0.52 eV, and 0.80 eV by this rule, whose mean error was 0.50 eV (77% of the rises' mean size). 40% of those layers were of O, CO, Cl or F, and 75% on pure metals. A full layer can jam, since a step's products need their whole size in it, which can give a false lack of growth. Growth can be very sensitive to those sizes: making one residue 7% smaller cut one cycle's a hundredfold, and giving fragments that differ only in H their own sizes, in place of one, moved some onsets by over 200 K, in several functionals alike. The model also assumes that H crowds only H, that bare metal atoms crowd only each other, that a co-reactant's own O, N, halogen, Si, B, Al or Zn species crowd only each other (but for O beside a halide or oxide precursor), and that all the rest crowd each other. In DFT's layers those groups do crowd each other. The assumption stands in for a real layer's defects and for reactions on top of it, so the groups' amounts can add up to more than a real face holds. One further run has a single group."}, "checks_against_measurements": ["This model missed our pass mark against published processes (70% of each outcome right, and temperatures within 50 K, better than guessing their median and 75% in order). So did an earlier version, whose cases guided its changes. It ran at its own doses, on flat faces, and is fitted to no case, but wasn't built blind to any. Growth counted, self-limited or not, at any temperature that the paper tried, unless one foreign solid stayed favoured. The figures are rev-vdW-DF2's. Its new cases are too few for a pass. Of 6 processes that grew the metal, it grew it in 3, but all of those are just old cases with one more dose. In 6 that grew an oxide or a nitride, it grew no metal, but nothing else either. For 7 precursors, its temperatures of decomposition were a mean 219 K from the published ones (42% of the absolute temperature; +162 K with its sign), or 120 K (23%; +40 K) if their carbon can become graphite, against 85 K for guessing their median. Many of the published ones are only upper bounds, and one is disputed. On the old cases, which are no test of the changes, it grew the metal in 19 of the 24 that did (RPBE in 4, and rev-vdW-DF2 in 2 if every adsorbate crowds every other), and wrongly in 3 of the 11 that didn't. It was off by 78 K (16%; +58 K) in 18 lowest reported temperatures of growth, against 47 K for guessing, and by 267 K (50%; +255 K) in 8 of decomposition, or 126 K (24%; +37 K) with graphite, against 86 K. Temperatures outside 50 to 650 °C count as those ends, and without graphite 9 of the 15 precursors didn't decompose below 650 °C. Most of the processes that grew the metal burn the ligands of Ru, Rh or Ir, and none confirms the model's growth from a chloride, or of a silicide or an aluminide.", "Against the tabulated enthalpies of 26 whole reactions of 12 precursors (halides, carbonyls and RuO₄), for each molecule of precursor, the mean absolute error was 1.57 eV (47% of the mean size) in rev-vdW-DF2, 1.59 (47%) in r²SCAN+rVV10, 1.94 (57%) in optB88-vdW and 1.76 (52%) in RPBE. Every one was too far uphill in every method, so the methods' spread doesn't show this error. VASP repeated three of them in all but RPBE, and was a further 0.05 to 0.36 eV uphill (2% to 13% of the error). In rev-vdW-DF2, 93 differences between them of over 0.3 eV (5.1 on average) were 15% off, and 95% had the right sign. So rev-vdW-DF2 missed our pass mark (0.5 eV and 15%). For 3 that burn two precursors' ligands, the mean absolute error was 5.53 eV (8.9% of the mean size) in rev-vdW-DF2, 4.46 (7.1%) in r²SCAN+rVV10, 5.67 (9.1%) in optB88-vdW and 4.88 (7.8%) in RPBE. So rev-vdW-DF2 missed our pass mark (the same).", "Against 15 barriers of small molecules on Ru, Rh, Ir and NiAl, derived from measurements (three are those of functionals that match molecular beams, one of them RPBE), the mean absolute error was 0.41 eV (46% of the mean size) in rev-vdW-DF2, 0.50 (55%) in r²SCAN+rVV10, 0.35 (39%) in optB88-vdW and 0.16 (18%) in RPBE. On average rev-vdW-DF2 put the 7 from the gas 0.56 eV (77%) too low, the 5 splittings on the surface 0.29 eV (31%) too low and the 3 recombinations 0.28 eV (22%) too high. In rev-vdW-DF2, 29 differences between them of over 0.2 eV (0.87 on average) were 58% off, and 86% had the right sign. So rev-vdW-DF2 missed our pass mark (0.2 eV and 25%, with differences under 50% off and 85% right in sign). RPBE met it. Trends between faces are barely tested. No measured case had a halogen, a precursor or a large ligand, or was on Mo or a silicide.", "Against 9 binding energies of H, O and small molecules on Ru, Rh and Ir, derived from measurements, the mean absolute error was 0.33 eV (29% of the mean size) in rev-vdW-DF2, 0.49 (43%) in r²SCAN+rVV10, 0.33 (29%) in optB88-vdW and 0.29 (25%) in RPBE. In rev-vdW-DF2, all of them were too strong. RPBE's error is mostly that of NH₃ and two alkanes, which it binds too weakly or not at all. In rev-vdW-DF2, 7 differences between them of over 0.2 eV (0.61 on average) were 25% off, and 100% had the right sign. So rev-vdW-DF2 missed our pass mark (0.2 eV and 25%, with differences under 50% off and 85% right in sign). Trends between faces are barely tested. No measured case had a halogen, a precursor or a large ligand, or was on Mo or a compound."], "this_network": {"fragments": 71, "steps": {"with a saddle": 108, "with no saddle on their lowest proposed path": 3, "with an estimated top": 1, "dropped, since a fragment of theirs falls apart by itself": 2}, "layers": 16}, "how_steps_are_given": "Each functional's list is the reaction energy and the barrier (electronic, in eV), and log10 of the rate constant per second at 200, 300 and 400 °C. All are for the bare face, and count from reactants that lie apart, so crowding changes them. A rate is the constant times each reactant's coverage, and a landing's is for one site at its dose's pressure. The bonds and the prefactor are rev-vdW-DF2's, and the prefactor goes with the electronic barrier at 300 °C. The lists of fastest steps rank only scissions, chosen transfers and desorption, and not additions or most other reverse steps, which may be faster.", "cycle": {"simulation": "rev-vdW-DF2's at 275 °C", "outcome": "unlimited growth, with solid C favoured", "its last cycle's balance for each Pt atom, to two figures, without traces but with side reactions, which an endless supply of gas can make huge": "Pt(CH3)2(CO)2(g) + 2 SiH3Cl(g) → PtSi(s) + SiCl2(g) + 0.17 C2H4(g) + 2 CO(g) + 3.2 H2(g) + 1.7 CH3(g)", "doubt": "For its gases to leave at 275 °C, the model's crowding has to weaken their binding: CH3's by at least 1.0 eV. On a real face they may stay, or react in another way.", "route": "One closed route along that cycle's net flows, for one unit of PtSi. Others run beside it, so its net reaction needn't be the balance.", "net": {"reaction": "Pt(CH3)2(CO)2(g) + 2 SiH3Cl(g) → PtSi(s) + SiCl2(g) + 2 CO(g) + 3 H2(g) + 2 CH3(g)", "electronic energy, and free energy at 200, 300 and 400 °C with each gas at 1 bar, in eV": {"rev-vdW-DF2": [3.95, 0.41, -0.23, -0.87], "r²SCAN+rVV10": [3.95, 0.41, -0.23, -0.87], "optB88-vdW": [3.98, 0.45, -0.19, -0.83], "RPBE": [4.04, 0.5, -0.14, -0.78]}, "agreement": "The functionals agree on the sign at 300 °C, where they differ by up to 0.09 eV, or 46% of its mean size.", "by_other_methods": {"about": "Enthalpy at 298 K, partly from measurement. The gases and the solid's free atoms are in each method, in Gaussians, with rev-vdW-DF2's vibrations. The atoms condense by their elements' measured enthalpies of sublimation (CRC Handbook, 2000), and a compound forms from its elements in rev-vdW-DF2. It has no spin–orbit coupling, whose lowering of a heavy atom would put deposition further downhill. No rate or simulation uses it. Against the tabulated enthalpies of 12 reductions of gaseous halides and oxides by H₂, the mean absolute error was 0.46 eV (20% of the mean size) in ωB97M-V, 0.55 (23%) in ωB97M(2) and 0.35 (15%) in CCSD(T). So ωB97M-V missed our pass mark (0.5 eV and 15%). On the 26 reactions by which the slabs' methods were checked, the mean absolute error was 0.72 eV (21% of the mean size) in ωB97M-V, 0.85 (25%) in ωB97M(2) and 0.32 (9.4%) in CCSD(T). On the 3 that burn ligands, the mean absolute error was 1.68 eV (2.7% of the mean size) in ωB97M-V, 1.68 (2.7%) in ωB97M(2) and 0.32 (2.1%) in CCSD(T) (on the 1 that gave a value). No scored case had Rh or Ir.", "enthalpy_at_25_°C_eV": {"CCSD(T)": 2.99, "ωB97M-V": 2.73, "ωB97M(2)": 3.31}}}, "doses": [{"dose": "Pt(CH3)2(CO)2", "sum": "Pt(CH3)2(CO)2(g) + Si* → PtSi(s) + 2 CO(g) + 2 CH3(g)", "steps": [{"step": "Pt(CH3)2(CO)2(g) → Pt(CH3)2(CO)2*", "rev-vdW-DF2": [-1.35, 0.0, 3.7, 3.6, 3.6], "r²SCAN+rVV10": [-1.64, 0.0, 3.7, 3.6, 3.6], "optB88-vdW": [-1.43, 0.0, 3.7, 3.6, 3.6], "RPBE": [-0.2, 0.0, 0.4, 0.3, 0.2]}, {"step": "Pt(CH3)2(CO)2* → Pt(CH3)(CO)2* + CH3*, with no saddle by assumption", "note": "Many starts of Pt(CH3)2(CO)2* fell apart as they relaxed on the learned potential PET-MAD, so the simulation lets it split and rejoin with no saddle, beside any path that has one. DFT didn't test that.", "reaction_energy_eV": {"rev-vdW-DF2": -1.43, "r²SCAN+rVV10": -1.62, "optB88-vdW": -1.37, "RPBE": -1.56}}, {"step": "Pt(CH3)(CO)2* → Pt(CO)2* + CH3*", "rev-vdW-DF2": [-1.66, 0.11, 11.9, 12.1, 12.2], "r²SCAN+rVV10": [-1.92, 0.06, 12.4, 12.5, 12.5], "optB88-vdW": [-1.59, 0.16, 11.3, 11.6, 11.8], "RPBE": [-1.69, 0.19, 11.1, 11.4, 11.6], "bonds_at_the_saddle": "Pt–C 2.31 Å", "log10_prefactor": 13.1}, {"step": "Pt(CO)2* → Pt(CO)* + CO*", "rev-vdW-DF2": [0.31, 0.62, 5.8, 6.9, 7.7], "r²SCAN+rVV10": [0.28, 0.75, 4.4, 5.8, 6.7], "optB88-vdW": [0.3, 0.6, 6.0, 7.1, 7.9], "RPBE": [0.2, 0.75, 4.4, 5.8, 6.7], "bonds_at_the_saddle": "Pt–C 2.75 Å", "log10_prefactor": 12.4}, {"step": "Pt(CO)* → Pt* + CO*", "rev-vdW-DF2": [1.42, 1.52, -3.3, -0.5, 1.4], "r²SCAN+rVV10": [1.51, 1.63, -4.5, -1.5, 0.6], "optB88-vdW": [1.4, 1.51, -3.3, -0.5, 1.4], "RPBE": [1.72, 1.84, -6.7, -3.4, -1.0], "bonds_at_the_saddle": "Pt–C 2.82 Å", "log10_prefactor": 12.8}, {"step": "CO* → CO(g)", "times": "2", "rev-vdW-DF2": [0.64, 0.64, 9.2, 10.2, 10.9], "r²SCAN+rVV10": [0.78, 0.78, 7.7, 9.0, 9.9], "optB88-vdW": [0.61, 0.61, 9.5, 10.5, 11.1], "RPBE": [0.34, 0.34, 12.4, 12.8, 13.1], "log10_prefactor": 15.9}, {"step": "CH3* → CH3(g)", "times": "2", "rev-vdW-DF2": [3.03, 3.03, -14.7, -9.3, -5.6], "r²SCAN+rVV10": [3.08, 3.08, -15.2, -9.8, -6.0], "optB88-vdW": [2.99, 2.99, -14.3, -9.0, -5.3], "RPBE": [2.65, 2.65, -10.7, -6.0, -2.8], "log10_prefactor": 17.3}, {"step": "Pt* → Pt(s)", "reaction_energy_eV": {"rev-vdW-DF2": -0.51, "r²SCAN+rVV10": -0.51, "optB88-vdW": -0.49, "RPBE": -0.42}}, {"step": "Pt(s) + Si* → PtSi(s)", "reaction_energy_eV": {"rev-vdW-DF2": -1.54, "r²SCAN+rVV10": -1.6, "optB88-vdW": -1.52, "RPBE": -1.53}}]}, {"dose": "SiH3Cl", "sum": "2 SiH3Cl(g) → SiCl2(g) + 3 H2(g) + Si*", "steps": [{"step": "SiH3Cl(g) → SiH3Cl*", "times": "2", "rev-vdW-DF2": [-0.32, 0.0, 5.0, 5.0, 4.9], "r²SCAN+rVV10": [-0.35, 0.0, 5.0, 5.0, 4.9], "optB88-vdW": [-0.4, 0.0, 5.0, 5.0, 4.9], "RPBE": [0.19, 0.19, 0.5, 1.1, 1.6]}, {"step": "SiH3Cl* → SiH2Cl* + H*", "times": "2", "rev-vdW-DF2": [-1.31, 0.33, 8.6, 9.1, 9.5], "r²SCAN+rVV10": [-1.59, 0.29, 9.1, 9.5, 9.8], "optB88-vdW": [-1.24, 0.4, 7.9, 8.5, 8.9], "RPBE": [-1.35, 0.37, 8.2, 8.8, 9.2], "bonds_at_the_saddle": "Si–H 1.63 Å", "log10_prefactor": 12.0}, {"step": "SiH2Cl* → SiHCl* + H*", "times": "2", "rev-vdW-DF2": [-0.33, 0.5, 7.1, 8.0, 8.6], "r²SCAN+rVV10": [-0.35, 0.54, 6.7, 7.6, 8.3], "optB88-vdW": [-0.27, 0.58, 6.3, 7.3, 8.0], "RPBE": [-0.17, 0.69, 5.1, 6.3, 7.2], "bonds_at_the_saddle": "Si–H 2.02 Å", "log10_prefactor": 12.4}, {"step": "SiHCl* → SiCl* + H*", "times": "2", "rev-vdW-DF2": [-0.47, 0.46, 8.9, 9.7, 10.3], "r²SCAN+rVV10": [-0.59, 0.41, 9.5, 10.2, 10.7], "optB88-vdW": [-0.42, 0.52, 8.3, 9.2, 9.8], "RPBE": [-0.47, 0.47, 8.9, 9.7, 10.2], "bonds_at_the_saddle": "Si–H 1.96 Å", "log10_prefactor": 13.8}, {"step": "SiCl* → Cl* + Si*", "rev-vdW-DF2": [-0.25, 0.35, 8.9, 9.5, 10.0], "r²SCAN+rVV10": [-0.47, 0.43, 8.0, 8.8, 9.3], "optB88-vdW": [-0.22, 0.36, 8.8, 9.4, 9.9], "RPBE": [-0.34, 0.45, 7.8, 8.6, 9.2], "bonds_at_the_saddle": "Si–Cl 2.35 Å", "log10_prefactor": 12.6}, {"step": "SiCl* + Cl* → SiCl2*", "rev-vdW-DF2": [0.47, 0.84, 3.8, 5.4, 6.5], "r²SCAN+rVV10": [0.6, 0.95, 2.7, 4.4, 5.6], "optB88-vdW": [0.43, 0.85, 3.8, 5.3, 6.4], "RPBE": [0.52, 0.99, 2.2, 4.0, 5.3], "bonds_at_the_saddle": "Si–Cl 3.04 Å", "log10_prefactor": 12.8}, {"step": "SiCl2* → SiCl2(g)", "rev-vdW-DF2": [2.11, 2.11, -4.5, -0.8, 1.8], "r²SCAN+rVV10": [2.44, 2.44, -7.9, -3.6, -0.6], "optB88-vdW": [2.11, 2.11, -4.5, -0.8, 1.8], "RPBE": [1.39, 1.39, 3.2, 5.6, 7.2], "log10_prefactor": 17.8}, {"step": "2 H* → H2*", "times": "3", "rev-vdW-DF2": [1.23, 1.66, -3.5, -0.6, 1.4], "r²SCAN+rVV10": [1.59, 1.9, -6.1, -2.7, -0.3], "optB88-vdW": [1.2, 1.7, -4.0, -1.0, 1.1], "RPBE": [1.2, 1.7, -3.9, -0.9, 1.2], "bonds_at_the_saddle": "H–H 0.98 Å", "log10_prefactor": 14.0}, {"step": "H2* → H2(g)", "times": "3", "rev-vdW-DF2": [0.05, 0.05, 11.8, 11.7, 11.6], "r²SCAN+rVV10": [0.05, 0.05, 11.8, 11.8, 11.7], "optB88-vdW": [0.07, 0.07, 11.6, 11.5, 11.5], "RPBE": [-0.01, 0.0, 12.4, 12.3, 12.1], "log10_prefactor": 12.2}]}]}, "competing_reactions": {"fastest_steps_of_each_reactant_and_ligand": {"Pt(CH3)2(CO)2*": [{"step": "Pt(CH3)2(CO)2* → Pt(CH3)(CO)2* + CH3*, with no saddle by assumption", "values": "as above"}, {"step": "Pt(CH3)2(CO)2* → Pt(CH3)(CO)2* + CH3*", "rev-vdW-DF2": [-1.43, 0.29, 9.1, 9.6, 10.0], "r²SCAN+rVV10": [-1.62, 0.26, 9.5, 9.9, 10.3], "optB88-vdW": [-1.37, 0.35, 8.5, 9.1, 9.6], "RPBE": [-1.56, 0.44, 7.5, 8.3, 8.8], "bonds_at_the_saddle": "Pt–C 2.28 Å", "log10_prefactor": 12.2}, {"step": "Pt(CH3)2(CO)2* → Pt(CH3)2(CO)* + CO*", "rev-vdW-DF2": [0.02, 0.52, 7.6, 8.5, 9.2], "r²SCAN+rVV10": [-0.12, 0.4, 8.8, 9.5, 10.0], "optB88-vdW": [0.14, 0.61, 6.7, 7.8, 8.5], "RPBE": [-0.05, 0.62, 6.5, 7.6, 8.4], "bonds_at_the_saddle": "Pt–C 2.47 Å", "log10_prefactor": 13.1}, {"step": "Pt(CH3)2(CO)2* → Pt(CH3)2(CO)2(g)", "rev-vdW-DF2": [1.35, 1.35, 4.1, 6.4, 8.0], "r²SCAN+rVV10": [1.64, 1.64, 0.9, 3.8, 5.8], "optB88-vdW": [1.43, 1.43, 3.1, 5.6, 7.4], "RPBE": [0.2, 0.2, 13.0, 13.1, 13.1], "log10_prefactor": 18.2}], "SiH3Cl*": [{"step": "SiH3Cl* → SiH3Cl(g)", "rev-vdW-DF2": [0.32, 0.32, 12.1, 12.5, 12.7], "r²SCAN+rVV10": [0.35, 0.35, 11.8, 12.2, 12.5], "optB88-vdW": [0.4, 0.4, 11.2, 11.8, 12.1], "RPBE": [-0.19, 0.0, 13.0, 13.1, 13.1], "log10_prefactor": 15.3}, {"step": "SiH3Cl* → SiH2Cl* + H*", "values": "as above"}, {"step": "SiH3Cl* → SiH3* + Cl*", "rev-vdW-DF2": [-1.37, 0.43, 7.3, 8.1, 8.6], "r²SCAN+rVV10": [-1.64, 0.42, 7.5, 8.2, 8.7], "optB88-vdW": [-1.31, 0.51, 6.5, 7.4, 8.0], "RPBE": [-1.38, 0.7, 4.5, 5.7, 6.6], "bonds_at_the_saddle": "Si–Cl 2.40 Å", "log10_prefactor": 11.9}], "CH3*": [{"step": "CH3* → CH2* + H*", "rev-vdW-DF2": [0.87, 1.88, -6.5, -3.2, -0.9], "r²SCAN+rVV10": [0.83, 2.0, -7.8, -4.3, -1.8], "optB88-vdW": [0.9, 1.95, -7.2, -3.8, -1.4], "RPBE": [1.0, 2.07, -8.6, -4.9, -2.3], "bonds_at_the_saddle": "C–H 1.79 Å", "log10_prefactor": 13.3}, {"step": "CH3* → CH3(g)", "values": "as above"}], "CO*": [{"step": "CO* → CO(g)", "values": "as above"}, {"step": "CO* → C* + O*", "rev-vdW-DF2": [0.87, 2.24, -11.6, -7.5, -4.7], "r²SCAN+rVV10": [0.71, 2.41, -13.4, -9.0, -6.0], "optB88-vdW": [0.82, 2.19, -11.1, -7.1, -4.3], "RPBE": [1.08, 2.52, -14.6, -10.0, -6.7], "bonds_at_the_saddle": "C–O 2.20 Å", "log10_prefactor": 12.2}]}, "the_precursor_alone": {"about": "One dose and purge of the precursor on the clean face at 400 °C, in rev-vdW-DF2's simulation.", "gases_given_off_less_taken_up_per_nm2": {"CO(g)": 21, "Pt(CH3)2(CO)2(g)": -10, "C2H4(g)": 6.4, "H2(g)": 6.2, "CH3(g)": 3.8, "CH4(g)": 0.091, "C2H2(g)": 0.0059}, "left_on_each_nm2": {"CH3*": 4.2, "Pt*": 2.9, "H*": 0.19}, "one_of_its_routes": "Pt(CH3)2(CO)2(g) → Pt* + 2 CO(g) + 2 CH3(g)", "steps": [{"step": "Pt(CH3)2(CO)2(g) → Pt(CH3)2(CO)2*", "values": "as above"}, {"step": "Pt(CH3)2(CO)2* → Pt(CH3)(CO)2* + CH3*, with no saddle by assumption", "values": "as above"}, {"step": "Pt(CH3)(CO)2* → Pt(CO)2* + CH3*", "values": "as above"}, {"step": "Pt(CO)2* → Pt(CO)* + CO*", "values": "as above"}, {"step": "Pt(CO)* → Pt* + CO*", "values": "as above"}, {"step": "CO* → CO(g)", "times": "2", "values": "as above"}, {"step": "CH3* → CH3(g)", "times": "2", "values": "as above"}]}, "by_thermodynamics": {"about": "Each reactant's most favourable overall reaction by itself or with the film, whatever its rate, among the calculated solids and this network's gases, by rev-vdW-DF2's free energy at 300 °C.", "Pt(CH3)2(CO)2": {"reaction": "3 PtSi(s) + Pt(CH3)2(CO)2(g) → 2 Pt2Si(s) + SiO2(s) + 5/2 C(s) + 3/2 CH4(g)", "electronic energy, and free energy at 200, 300 and 400 °C with each gas at 1 bar, in eV": {"rev-vdW-DF2": [-7.84, -7.34, -7.24, -7.14], "r²SCAN+rVV10": [-8.69, -8.19, -8.09, -7.99], "optB88-vdW": [-8.12, -7.62, -7.52, -7.42], "RPBE": [-6.41, -5.91, -5.82, -5.71]}, "agreement": "The functionals agree on the sign at 300 °C, where they differ by up to 2.27 eV, or 32% of its mean size."}, "SiH3Cl": {"reaction": "SiH3Cl(g) → 3/4 Si(s) + 1/4 SiCl4(g) + 3/2 H2(g)", "electronic energy, and free energy at 200, 300 and 400 °C with each gas at 1 bar, in eV": {"rev-vdW-DF2": [-0.21, -0.53, -0.59, -0.65], "r²SCAN+rVV10": [-0.18, -0.5, -0.56, -0.62], "optB88-vdW": [-0.17, -0.5, -0.56, -0.62], "RPBE": [-0.01, -0.33, -0.39, -0.45]}, "agreement": "The functionals agree on the sign at 300 °C, where they differ by up to 0.20 eV, or 38% of its mean size."}}, "decomposition_in_the_gas": {"method": "Single points in Gaussian bases in our DFT code, on PBE0-D3(BJ) structures, for the single steps that a search with the learned potential OrbMol-v2 found likeliest. Saddles have transition-state theory's rates, and bonds that break without one a ceiling, from rejoining at every collision. The rates are for 10 Pa of the vapour in 100 Pa of N2, and are forward ones alone, so less is lost where the products rejoin. Surfaces, chains and routes of several steps aren't counted, and can be far faster. Against 5 measured rates of silanes' and aluminium alkyls' eliminations at high pressure, the rates were off by a mean factor of 18.1 in ωB97M-V, 19.8 in PBE0-D3(BJ) and 86.0 in r²SCAN-D4. As free-energy barriers, in ωB97M-V, 8 differences between them of over 0.2 eV (0.68 on average) were 29% off, and 100% had the right sign. So ωB97M-V missed our pass mark (tenfold, with differences under 50% off and 85% right in sign). No transition metal's rate was checked, nor the slowing at low pressure. These rates aren't in the simulation.", "Pt(CH3)2(CO)2": {"fastest_at_400_°C": "Pt(CH3)2(CO)2 → Pt(CH3)2(CO) + CO", "log10 of a ceiling on the calculated channels' forward rate per second at 200, 300 and 400 °C": {"ωB97M-V": [2.3, 4.1, 5.1], "PBE0-D3(BJ)": [1.0, 3.3, 4.6], "r²SCAN-D4": [0.5, 3.0, 4.4], "ωB97M(2)": [1.6, 3.6, 4.8], "CCSD(T)": [2.5, 4.2, 5.2]}}, "SiH3Cl": {"fastest_at_400_°C": "SiH3Cl → SiHCl + H2", "log10 of the calculated channels' forward rate per second at 200, 300 and 400 °C": {"ωB97M-V": [-16.1, -11.2, -7.7], "PBE0-D3(BJ)": [-14.9, -10.2, -6.9], "r²SCAN-D4": [-14.4, -9.8, -6.6], "ωB97M(2)": [-17.2, -12.1, -8.5], "CCSD(T)": [-16.5, -11.5, -8.0]}}}}, "simulated_growth": {"about": "Simulated every 25 °C. Growth is the metal's atoms a nm² in the last cycle, and counts from 0.15. It's unlimited, as in chemical vapour deposition, if it's over 30 or if a dose of the precursor by itself still deposits over a quarter as much after 200 to 1,900 s of it, on the shared steps, which lack any traps or routes that this cycle's add. That deposit may then still be changing, by tenfold or more. What one reactant deposits otherwise is named at about that share, and etching is a net loss of the metal. Such rates assume an endless supply of gas. Self-limited growth needn't be saturated, since the cycle may clear the residues that stop a reactant by itself. A window is where growth is self-limited, the metal's share of the deposit is within 9 at.% of the film's, the precursor doesn't go on depositing with its residues, and no foreign solid is named. One is named only if it's favoured at the end of every dose (in unlimited growth, of the precursor's), among the elements and the incomplete set of compounds, nearly all binary, that were calculated. The face also has to hold over one atom a nm² of each of its foreign elements, even if only in whole ligands, so a solid may be favoured within a window too. Of several, the one that gains most for each of its atoms is named, though another may be more stable. All four functionals put every checked deposition from a halide, a carbonyl or RuO4 too far uphill, by about half of its enthalpy's mean size, so a lack of growth, or etching, may be false even where they agree.", "doubt": "Any metal from the precursor by itself grows at this compound face's rates, though it would soon cover the face, so such growth may be false. The precursor's carbon has no sink in the model's main runs, so any that stays shuts the face, and limits the growth by assumption. A lack of deposition by the precursor alone, or a window's upper end, is therefore no sign that it's stable. In the other limit, if its carbon can also become graphite with no barrier, which may be too easy, the precursor alone first goes on depositing at 275 °C in rev-vdW-DF2. Only bare C atoms and chains become graphite, so any other fragments can jam the face, and delay that by over 100 K. Near or below the simulated amounts of Si*, DFT's layers rebuild the face or react, so their saturation is unsure, and a real face may go on reacting.", "rev-vdW-DF2": {"outcomes": {"50 to 150 °C": "no growth of PtSi", "175 to 200 °C": "no growth of PtSi, with solid SiO2 favoured", "225 °C": "no growth of PtSi, with solid C favoured", "250 °C": "no growth of PtSi, with solid SiC favoured", "275 to 400 °C": "unlimited growth, with solid C favoured", "425 to 650 °C": "unlimited growth, off the film's composition, with solid C favoured"}, "°C": [100, 150, 200, 250, 300, 350, 400], "Pt in a cycle": [0, 0, 0.014, 0.074, 0.92, 2.7, 9.4], "Si in a cycle": [0, 0, 0.014, 0.074, 0.92, 2.7, 9.4], "Pt from the precursor alone, with no sink for its carbon": [0, 0, 0.006, 0.072, 0.95, 2.9, 11], "Pt from the precursor alone, if its residues can form solids, and its carbon graphite, with no barrier": [0, 0, 0.006, 0.072, 0.95, 2.9, 11], "still_changing_in_the_last_cycle": "225 °C", "C left in broken ligands by its first dose": [0, 0, 0, 0, 0, 0, 0], "at_250_°C_where_the_cycles_give_no_growth": {"left_on_each_nm2": {"Si*": 16, "CH3*": 4.9, "H*": 3.2, "Pt(CO)*": 0.18}, "most_limiting_step": "CH3* → CH3(g), in the dose and purge of Pt(CH3)2(CO)2. Its barrier on the bare face is 3.03 eV. Made ten times faster both ways, it raises the growth a few cycles later from 0.074 to 0.28, the most of 20 tried that pile up no residue. Over the last 20 of 200 more cycles the mean growth is 0.31 with that haste, and 0.074 without."}}, "r²SCAN+rVV10": {"outcomes": {"50 to 125 °C": "no growth of PtSi", "150 to 225 °C": "no growth of PtSi, with solid SiO2 favoured", "250 °C": "no growth of PtSi, with solid SiC favoured", "275 to 650 °C": "unlimited growth, off the film's composition, with solid C favoured"}, "°C": [100, 150, 200, 250, 300, 350, 400], "Pt in a cycle": [0, 0, 0, 0.15, 2.5, 5.8, 14], "Si in a cycle": [0, 0, 0, 0.15, 0.12, 0.61, 1.7], "Pt from the precursor alone, with no sink for its carbon": [0, 0, 0, 0, 1.1, 5.6, 14], "Pt from the precursor alone, if its residues can form solids, and its carbon graphite, with no barrier": [0, 0, 0, 0, 1.1, 5.6, 14], "C left in broken ligands by its first dose": [0, 0, 0, 0, 0, 0, 0], "at_250_°C_where_the_cycles_give_no_growth": {"left_on_each_nm2": {"Pt(CO)*": 5.3, "H*": 5.1, "Cl*": 4.9, "Si*": 0.52}, "most_limiting_step": "Pt(CO)* → Pt* + CO*, in the dose and purge of SiH3Cl. Its barrier on the bare face is 1.63 eV. Made ten times faster both ways, it raises the growth a few cycles later from 0.15 to 0.61, the most of 13 tried that pile up no residue. Over the last 20 of 200 more cycles the mean growth is 0.5 with that haste, and 0.15 without. It makes a bare adatom, which real growth may not need."}}, "optB88-vdW": {"outcomes": {"50 to 175 °C": "no growth of PtSi", "200 °C": "no growth of PtSi, with solid SiO2 favoured", "225 °C": "no growth of PtSi, with solid C favoured", "250 °C": "no growth of PtSi, with solid SiC favoured", "275 to 400 °C": "unlimited growth, with solid C favoured", "425 to 650 °C": "unlimited growth, off the film's composition, with solid C favoured"}, "°C": [100, 150, 200, 250, 300, 350, 400], "Pt in a cycle": [0, 0, 0.013, 0.11, 1.3, 3.8, 11], "Si in a cycle": [0, 0, 0.013, 0.11, 1.3, 3.8, 11], "Pt from the precursor alone, with no sink for its carbon": [0, 0, 0.007, 0.11, 1.3, 3.9, 11], "Pt from the precursor alone, if its residues can form solids, and its carbon graphite, with no barrier": [0, 0, 0.007, 0.11, 1.3, 3.9, 11], "earlier_cycles_that_did_grow_where_the_last_doesn't,_if_ten_or_more": {"250 °C": 10}, "C left in broken ligands by its first dose": [0, 0, 0, 0, 0, 0, 0], "at_250_°C_where_the_cycles_give_no_growth": {"left_on_each_nm2": {"Si*": 16, "H*": 4.9, "CH3*": 4.8, "Pt(CO)*": 0.25}, "most_limiting_step": "CH3* → CH3(g), in the dose and purge of Pt(CH3)2(CO)2. Its barrier on the bare face is 2.99 eV. Made ten times faster both ways, it raises the growth a few cycles later from 0.11 to 0.48, the most of 16 tried that pile up no residue. Over the last 20 of 200 more cycles the mean growth is 0.51 with that haste, and 0.11 without."}}, "RPBE": {"outcomes": {"50 to 175 °C": "no growth of PtSi", "200 to 300 °C": "no growth of PtSi, with solid C favoured", "325 to 475 °C": "unlimited growth, off the film's composition, with solid C favoured", "500 to 650 °C": "unlimited growth, off the film's composition"}, "°C": [100, 150, 200, 250, 300, 350, 400], "Pt in a cycle": [0, 0, 0, 0, 0.058, 0.7, 1.9], "Si in a cycle": [0, 0, 0, 0, 0.0065, 0, 0.009], "Pt from the precursor alone, with no sink for its carbon": [0, 0, 0, 0, 0.019, 0.33, 1.4], "Pt from the precursor alone, if its residues can form solids, and its carbon graphite, with no barrier": [0, 0, 0, 0, 0.019, 0.33, 1.4], "still_changing_in_the_last_cycle": "300 to 325 °C", "C left in broken ligands by its first dose": [0, 0, 0, 0, 0, 0, 0], "at_300_°C_where_the_cycles_give_no_growth": {"left_on_each_nm2": {"Pt(CO)*": 6.0, "Cl*": 5.1, "H*": 0.37}, "most_limiting_step": "Pt(CO)* → Pt* + CO*, in the dose and purge of SiH3Cl. Its barrier on the bare face is 1.84 eV. Made ten times faster both ways, it raises the growth a few cycles later from 0.058 to 0.45, the most of 13 tried that pile up no residue. Over the last 20 of 200 more cycles the mean growth is 0.42 with that haste, and 0.0019 without. It makes a bare adatom, which real growth may not need."}}, "rev-vdW-DF2, if every adsorbate crowds every other": {"50 to 225 °C": "no growth of PtSi", "250 °C": "no growth of PtSi, with solid C favoured", "275 to 325 °C": "no growth of PtSi", "350 to 500 °C": "unlimited growth, off the film's composition", "525 to 650 °C": "unlimited growth, off the film's composition, with solid C favoured"}, "rev-vdW-DF2, if a metal atom can join or leave the film with one halogen, as at a kink": {"50 to 150 °C": "no growth of PtSi", "175 to 200 °C": "no growth of PtSi, with solid SiO2 favoured", "225 °C": "no growth of PtSi, with solid C favoured", "250 °C": "no growth of PtSi, with solid SiC favoured", "275 to 400 °C": "unlimited growth, with solid C favoured", "425 to 650 °C": "unlimited growth, off the film's composition, with solid C favoured"}}, "one_simulated_cycle": {"about": "Cycle 27 of rev-vdW-DF2's simulation at 275 °C, on each nm². Only the largest amounts are given.", "doses": [{"dose": "Pt(CH3)2(CO)2", "gases_given_off_less_taken_up": {"CH3(g)": 0.47, "CO(g)": 0.42, "Pt(CH3)2(CO)2(g)": -0.29, "H2(g)": 0.21, "C2H4(g)": 0.049}, "left_after_its_purge": {"Si*": 16, "CH3*": 4.8, "H*": 2.5, "Pt(CO)*": 0.23}, "change_in_solids": {"PtSi(s)": 0.13}}, {"dose": "SiH3Cl", "gases_given_off_less_taken_up": {"H2(g)": 0.7, "SiH3Cl(g)": -0.57, "SiCl2(g)": 0.29, "CO(g)": 0.15}, "left_after_its_purge": {"Si*": 16, "CH3*": 4.8, "H*": 2.8, "Pt(CO)*": 0.079}, "change_in_solids": {"PtSi(s)": 0.15}}]}, "simulated_window_up_to_400_°C": {"rev-vdW-DF2": "none", "r²SCAN+rVV10": "none", "optB88-vdW": "none", "RPBE": "none", "agreement": "No functional has one.", "rev-vdW-DF2, if every adsorbate crowds every other": "none", "rev-vdW-DF2, if a metal atom can join or leave the film with one halogen, as at a kink": "none"}}